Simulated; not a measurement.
{"formula": "Ba2CaMg3Sn4", "space_group": "P-4m2", "property": "relaxed structure and formation energy", "method": {"name": "r²SCAN", "program": "dft", "known_error": "On alloys and other crystals with few anions or none in our tests, it missed measured formation enthalpies by 0.05 eV per atom and volumes by 1.5% on average. Its competing phases and elements may have used any of our builds. Put on one zero, their energies agreed within 0.13 meV per atom in nine of ten, but about one magnetic run in fifty ended in another state."}, "notes": ["A learned potential took the relaxation's first steps, and DFT finished it. No distortion of lower symmetry was looked for, except any that an order of spins or orbitals brings, so the crystal may be unstable against one.", "The values with spin–orbit coupling rest on a further run, with no atom moved. All the others leave it out.", "The hull is built from a list of measured and predicted phases of these elements, in the same method. Most of those were relaxed by a learned potential and then loosely by DFT, which in a few left the potential's cell as it was.", "The states at the Fermi level are averaged over about 0.1 eV.", "A label such as Mg1 counts that element's sites, in the structure's order.", "The formation energy is relative to bcc Ba, fcc Ca, hcp Mg and grey Sn.", "Our list of phases has no other structure of this formula, so none was compared.", "r²SCAN puts grey tin, the reference for Sn, about 0.1 eV per atom too far below white tin, the metal (against the real difference in Mehl et al., arXiv:2010.07168). So a metal's formation energy can be about 0.1 eV too high for each Sn atom, as our fit to measured intermetallics also finds, with a wide scatter. That changes its energy above the hull only where elemental Sn is a competing phase."], "structure": {"cell": {"a": 4.985, "c": 12.477}, "sites": [["Ba", "2g", 0, 0.5, 0.2614], ["Ca", "1a", 0, 0, 0], ["Mg", "1b", 0.5, 0.5, 0], ["Mg", "2g", 0, 0.5, 0.6312], ["Sn", "1c", 0.5, 0.5, 0.5], ["Sn", "1d", 0, 0, 0.5], ["Sn", "2g", 0, 0.5, 0.8554]], "relaxed_in": "r²SCAN", "before_relaxation": {"source": "a calculated one from the Alexandria database", "space_group": "P-4m2", "cell": {"a": 4.99, "c": 12.58}, "sites": [["Ba", "2g", 0, 0.5, 0.2614], ["Ca", "1a", 0, 0, 0], ["Mg", "1b", 0.5, 0.5, 0], ["Mg", "2g", 0, 0.5, 0.6314], ["Sn", "1c", 0.5, 0.5, 0.5], ["Sn", "1d", 0, 0, 0.5], ["Sn", "2g", 0, 0.5, 0.8552]]}}, "values": {"formation_energy_eV_per_atom": -0.598, "energy_above_hull_meV_per_atom": 56, "cohesive_energy_eV_per_atom": 3.03, "band_gap_eV": 0.0, "states_at_fermi_level_per_eV_per_atom": 0.33, "unenhanced_sommerfeld_coefficient_mJ_per_K2_per_mol_of_atoms": 0.79, "density_g_per_cm3": 4.62, "volume_Å3_per_atom": 31.0, "magnetic_order": "none", "formation_energy_with_spin_orbit_eV_per_atom": -0.6, "band_gap_with_spin_orbit_eV": 0.0, "states_at_fermi_level_with_spin_orbit_per_eV_per_atom": 0.32, "dimensions_of_bonding": 3, "is_polar": false, "nearest_neighbours_Å": {"Mg–Sn": 2.8, "Ca–Sn": 3.08, "Ba–Mg": 3.77}, "neighbours": {"Ba": "6 Mg (4 at 3.77 and 2 at 4.10 Å), 8 Sn (4 at 3.81 and 4 at 3.88 Å) and 2 Ca at 4.10 Å", "Ca": "4 Sn at 3.08 Å, 4 Mg at 3.52 Å and 4 Ba at 4.10 Å", "Mg1": "4 Sn at 3.08 Å, 4 Ca at 3.52 Å and 4 Ba at 4.10 Å", "Mg2": "5 Sn (1 at 2.80 and 4 at 2.98 Å) and 4 Ba at 3.77 Å", "Sn1 and Sn2": "4 Mg at 2.98 Å, 4 Sn at 3.52 Å and 4 Ba at 3.88 Å [distorted cuboctahedron]", "Sn3": "3 Mg (1 at 2.80 and 2 at 3.08 Å), 2 Ca at 3.08 Å and 4 Ba at 3.81 Å"}, "lowest_mixture_of_other_formulas": [{"formula": "BaMgSn", "space_group": "P4/nmm", "share_of_atoms": 0.3, "formation_energy_eV_per_atom": -0.699}, {"formula": "CaMgSn", "space_group": "Pnma", "share_of_atoms": 0.3, "formation_energy_eV_per_atom": -0.65, "structure_is_from": "the Materials Project"}, {"formula": "BaMg2Sn2", "space_group": "P4/nmm", "share_of_atoms": 0.25, "formation_energy_eV_per_atom": -0.578, "structure_is_from": "the Materials Project"}, {"formula": "BaSn2", "space_group": "P-3m1", "share_of_atoms": 0.15, "formation_energy_eV_per_atom": -0.696, "structure_is_from": "the Materials Project"}], "energy_above_that_mixture_meV_per_atom": 56}, "notes_on_the_results": {"notes": ["No moments survive from a start with parallel spins."]}, "run_times": {"relaxation_and_ground_state": ["The learned potential PET-MAD, first guess at the structure, which DFT may not use (10 atoms): 11 s on 4 vCPUs (AMD EPYC).", "r²SCAN single point, 4 runs (10 atoms): from 12 s (100 k-points, light settings) to 27 s (294 k-points) on 4 vCPUs (AMD EPYC), summing to 81 s.", "r²SCAN relaxation (10 atoms, 128 k-points, 5 steps): 12 s on 16 vCPUs (AMD EPYC).", "r²SCAN single point with band energies, 2 runs (10 atoms, 144 k-points): 22 s (bands at 102 k-points) and 31 s (bands at 257 k-points) on 16 vCPUs (AMD EPYC).", "r²SCAN single point with band energies (10 atoms, 144 k-points, bands at 39 k-points): 28 s on 4 vCPUs (AMD EPYC).", "r²SCAN single point with density of states (10 atoms, 64 k-points, 512-point k-mesh for the density of states): 32 s on 4 vCPUs (AMD EPYC).", "r²SCAN+SOC single point with density of states (10 atoms, 64 k-points, 512-point k-mesh for the density of states): 34 s on 16 vCPUs (AMD EPYC).", "Together these used 37 vCPU-minutes."]}}